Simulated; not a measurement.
{"formula": "Pt3In", "space_group": "I4/mmm", "property": "plasma frequency and Fermi velocity", "method": {"name": "r²SCAN", "program": "The DFT code and BoltzTraP2 26.3.1", "known_error": "In our tests on 28 metals, its plasma frequencies missed the measured ones by 13% in the median and were mostly too high, most of all in the magnets Fe and FeSn, at 1.7 and 2.6 times the measured."}, "notes": ["BoltzTraP2 interpolated the bands from 351 irreducible k-points. The sums over the Fermi surface are at 300 K, without spin–orbit coupling. The plasma frequency is Drude's, unscreened. All electrons are taken to have one mean free path λ, which isn't calculated. Correlations that make electrons heavier are left out."], "values": {"plasma_frequency_eV": 2.67, "rms_fermi_velocity_1e5_m_per_s": 2.43, "resistivity_times_mean_free_path_1e-16_ohm_m2": 22.4, "lowest_plasma_frequency_eV": 2.51, "highest_plasma_frequency_eV": 2.75, "resistivity_times_mean_free_path_along_best_axis_1e-16_ohm_m2": 19.7, "resistivity_times_mean_free_path_along_worst_axis_1e-16_ohm_m2": 30.8}, "structure": {"cell": {"a": 4.085, "c": 15.584}, "sites": [["Pt", "4c", 0, 0.5, 0], ["Pt", "4d", 0, 0.5, 0.25], ["Pt", "4e", 0, 0, 0.125], ["In", "4e", 0, 0, 0.3753]], "relaxed_in": "r²SCAN", "starting_structure": "a calculated one from the Alexandria database"}, "ground_state": {"method": "r²SCAN", "program": "dft", "energy_above_hull_meV_per_atom": 33, "magnetic_order": "none"}, "notes_on_the_results": {"notes": ["The plasma frequency is 2.75 eV in the ab plane and 2.51 along c, with a root mean square of 2.67. On their own k-mesh, these sums have 0.75 states per eV and atom at the Fermi level.", "The resistivity times λ is 19.7 × 10⁻¹⁶ Ω m² in the ab plane and 30.8 along c, with a harmonic mean of 22.4.", "The remaining notes are on the crystal's structure and ground state.", "The crystal lies 33 meV per atom above another structure of this formula, a measured one (COD 9009698) in space group Pm-3m."]}, "run_times": {"this_property": ["r²SCAN single point with band energies, 2 runs (8 atoms, 400 k-points): 13 s (bands at 60 k-points) and 20 s (bands at 161 k-points) on 4 vCPUs (Intel Xeon).", "r²SCAN single point with band energies, 3 runs (8 atoms, 400 k-points): from 10 s (bands at 320 k-points) to 12 s (bands at 351 k-points) on 16 vCPUs (AMD EPYC), summing to 34 s.", "BoltzTraP2, band interpolation and Boltzmann transport, 3 runs (8 atoms, 7 bands): from 6 s (60 irreducible k-points) to 7 s (161 irreducible k-points) on 4 vCPUs (Intel Xeon), summing to 19 s.", "Together these used 13 vCPU-minutes."]}}